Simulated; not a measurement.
{"material": "amorphous Si₇₀Al₂₄B₆ oxynitride with 68% N", "nominal_atomic_percent": {"Al": 10.08, "B": 2.52, "N": 39.44, "O": 18.56, "Si": 29.4}, "how_its_cells_were_made": "The learned potential PET-MAD-S 1.6 cooled 6 melts of about 100 atoms (starting temperature 3900 to 4200 K) at 110 to 120 K/ps, with its pressure corrected to DFT's, to 45% of their starting temperature, and then to 300 K in a few ps. VASP, in r²SCAN+rVV10 without spin, then relaxed each glass's atoms and volume at 0 K. Springs kept the hot anions from pairing. So fast a quench leaves more disorder than a real glass has, and the composition may really crystallise or unmix.", "cell": "Number 6 of 6. One cell's values scatter about the glass's.", "atoms_in_the_cell": {"Al": 10, "B": 2, "N": 40, "O": 18, "Si": 30}, "structure": {"method": "A learned potential's quench, last relaxed in r²SCAN+rVV10 by our DFT code.", "cubic_cell_side_angstrom": 10.447, "positions_angstrom": {"Al": [[8.41, 3.22, 7.35], [1.88, 1.47, 1.49], [5.9, 7.57, 3.1], [7.77, 6.25, 1.43], [0.56, 5.17, 7.92], [0.85, 3.94, 5.6], [2.2, 9.29, 6.37], [0.98, 4.01, 0.13], [9.15, 3.7, 2.64], [4.99, 10.08, 5.6]], "B": [[7.01, 0.71, 1.58], [4.0, 3.02, 0.29]], "N": [[0.08, 6.67, 6.94], [3.47, 7.34, 8.75], [0.51, 0.77, 0.23], [5.27, 8.33, 4.72], [6.83, 10.14, 5.71], [6.33, 0.51, 8.27], [8.85, 1.34, 7.15], [1.47, 2.34, 4.83], [6.41, 7.45, 1.35], [1.95, 4.69, 6.81], [2.83, 10.32, 9.44], [0.94, 10.17, 7.61], [2.49, 2.7, 0.17], [3.84, 4.8, 8.78], [5.15, 6.36, 6.62], [5.25, 8.92, 9.8], [3.9, 6.36, 0.67], [0.41, 8.6, 10.16], [4.26, 1.24, 5.28], [0.0, 9.2, 2.59], [5.55, 3.16, 3.9], [7.5, 4.93, 7.56], [0.74, 5.46, 4.41], [3.25, 1.53, 2.75], [9.09, 7.59, 1.21], [10.01, 0.22, 4.96], [4.7, 3.6, 1.4], [8.76, 6.99, 8.81], [4.05, 9.19, 6.98], [7.67, 7.35, 6.2], [4.65, 2.15, 9.79], [6.02, 6.4, 9.29], [5.21, 5.81, 3.13], [8.74, 2.56, 1.25], [8.3, 0.07, 1.88], [7.51, 2.85, 9.12], [2.16, 10.06, 4.62], [2.55, 7.49, 5.76], [7.64, 8.28, 3.58], [1.29, 5.53, 9.7]], "O": [[2.78, 2.31, 7.87], [0.25, 8.11, 4.91], [7.74, 4.86, 2.64], [9.98, 3.91, 6.87], [4.49, 3.68, 6.43], [8.13, 9.34, 9.72], [6.69, 0.71, 0.19], [1.28, 6.89, 2.02], [10.03, 3.59, 9.6], [0.23, 4.43, 1.89], [9.1, 9.15, 7.11], [2.68, 4.81, 2.53], [8.04, 5.07, 0.03], [6.66, 2.31, 6.32], [9.36, 2.92, 4.17], [6.01, 1.14, 2.36], [7.01, 4.99, 5.04], [0.32, 1.45, 2.58]], "Si": [[4.72, 6.14, 8.22], [0.36, 8.04, 1.39], [0.6, 9.49, 4.18], [4.15, 5.21, 1.94], [6.25, 1.84, 9.37], [7.55, 5.81, 8.98], [6.82, 5.88, 6.35], [4.8, 2.29, 2.6], [3.22, 3.88, 7.45], [2.76, 1.23, 4.42], [9.2, 8.13, 9.95], [0.0, 1.72, 4.28], [6.31, 4.67, 3.65], [6.63, 9.84, 9.52], [2.88, 6.01, 9.7], [5.24, 2.61, 5.5], [9.64, 1.07, 1.32], [9.91, 0.09, 6.75], [8.7, 8.95, 2.47], [3.89, 9.02, 8.72], [7.28, 0.83, 6.84], [9.11, 7.52, 7.15], [5.31, 7.3, 0.11], [1.23, 5.46, 2.83], [7.08, 8.58, 5.16], [1.04, 6.77, 5.53], [1.05, 10.09, 9.39], [3.11, 1.59, 9.26], [4.19, 7.61, 5.94], [8.57, 3.41, 10.25]]}}, "density": {"method": "The volume that VASP's r²SCAN+rVV10 gave after the learned potential's quench.", "known_error": "It was 4% from the measured density (root mean square) in 45 oxide glasses and dense films.", "g_per_cm3": 2.89}, "thermal_conductivity": {"method": "Calculated by the harmonic theory of Allen and Feldman, in r²SCAN+rVV10 without spin, by our plane-wave PAW DFT code. That relaxed the cell's atoms again at its volume, to 0.003 eV/Å, and found its force constants by perturbation theory, at 500 eV and Γ. They were interpolated to 4×4×4 wavevectors, with the long-ranged forces of the Born charges. A mode's diffusivity sums its couplings to the others by the heat flux, and we gave that sum's delta function a Gaussian's standard deviation of 1.8 meV, which is four spacings of the lower half of the modes. The modes have Bose–Einstein statistics, and the structure is frozen at every temperature. Anharmonicity, the long free paths of sound waves, any electrons' heat and a film's interfaces are left out.", "known_error": "It usually reads low, and it failed its check on films. For about 55 bulk oxide glasses at room temperature, it gave a median 0.8 of the measured value, and 0.65 to 1.1 for eight in ten. About a quarter of those were measured as diffusivities, which we multiplied by our own heat capacities. For 19 oxide and nitride films the median was 0.8 too, but that range was 0.5 to 1.6, and it predicted the changes between one laboratory's films no better than assuming none. In–Zn and In–Ga–Zn oxides read 0.45 to 0.75, and no oxide of Hf or Zr could be checked. Other temperatures are nearly unchecked, and the cold values can be much lower still, as Si₃N₄'s was at 100 K.", "cautions": ["Some of these results are doubtful; see the notes after them."], "at_300_k_w_per_m_k": 1.33, "along_x_y_and_z_at_300_k_w_per_m_k": [1.34, 1.3, 1.34], "by_temperature_w_per_m_k": {"100 K": 0.503, "150 K": 0.802, "200 K": 1.03, "250 K": 1.2, "300 K": 1.33, "400 K": 1.5, "500 K": 1.6, "600 K": 1.67}, "notes_on_the_results": {"cautions": ["In this cell, halving or doubling the Gaussian changes the value at 100 K by 15%."]}}, "dielectric_response": {"method": "Perturbation theory in r²SCAN+rVV10 by our DFT code, on a shifted 2×2×2 mesh, with the ions' part from the harmonic modes at Γ. One soft mode can dominate that part in a cell.", "known_error": "These weren't themselves checked against measurements. In 356 oxide cells both constants were a median 2% above those of a method in VASP, whose static constant erred by about 25% against measured oxides. That one was 1.6 to 1.8 times too high for five of nine films with much La or Zr, and only 0.4 to 0.6 of the four highest measured constants, those of Nb₂O₅, SrTa₂O₆, LaLuO₃ and a bismuth borate.", "electronic_dielectric_constant": 3.55, "static_dielectric_constant": 7.42, "mean_born_charges_e": {"Al": 2.79, "B": 2.36, "N": -2.32, "O": -2.03, "Si": 3.22}}, "run_times": ["r²SCAN+rVV10 relaxation, perturbation theory with a field and Allen–Feldman sums in our DFT code (100 atoms): 397 s on 16 vCPUs (AMD EPYC)."]}